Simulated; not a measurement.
{"material": "amorphous SiO₂/largely crystalline HfO₂ with an oxide layer of Ho, at 10.9×10¹⁴ cations/cm²", "family": "thinner and thicker dipole layers between amorphous silica and largely crystalline hafnia", "design": {"dopant": "Ho", "codopant": null, "share": 50, "cations": 12}, "added_cations_1e14_per_cm2": {"Ho": 10.88}, "method": "Learned potentials made this structure. NEP89 quenched the two films, and PET-MAD relaxed them, and then, with every mass set to 25 u, melted the middle of the stack at 5000 K, held it at 3200 K for 4.5 ps, cooled it to 1400 K in 9 ps and then to 100 K, and relaxed it. r²SCAN in our DFT code at 500 eV (PAW, Γ point, dipole correction) then relaxed it for up to 12 steps, towards 0.12 eV/Å. Atoms tagged 0 stayed where the potentials put them, and those tagged 2 moved as one body. The undoped stacks' and crystalline oxides' values were calculated beforehand in our DFT code, with the same PAW files. A threshold shift is the vacuum step of a blank, which is the same stack with a layer of HfO₂, less this stack's. The learned potential is poor for open 4f shells, so it melted Y in place of Ho, and only the DFT relaxation tells the two apart. There Ho is trivalent, with its 4f electrons held in the core, so their levels are left out of the gap. The blank's layer has as many cations as this one. What HSE06 adds to the blank is taken from a blank with eight. No cell was tested for whether bonds still join the silica to the hafnia.", "check_against_measurements": "At this dose the method failed its check. With La, Al and Y, mean shifts from the blank were 0.37 V off, where predicting no shift gives 0.29, though the three came out in the measured order. From the stack with no layer, which wasn't the check's zero, they were 0.20 V off. The measured values were interpolated or scaled from other doses, and the other elements and quantities are unchecked at this one. No measured shift was compared for Ho.", "limits": "There is no silicon channel, gate metal or fixed charge, and the layer was put at the interface by hand. The potentials have no explicit long-range electrostatics. PET-MAD's energies favour large dipoles more than r²SCAN's do, so it probably exaggerates differences between layers. The slab's free faces can set its gap. The melt's height is fixed by an assumed volume for each oxide, which the added thickness mostly repeats.", "note": "This is one small glass. Its step scatters from glass to glass by 0.6 to 1.2 V, depending on the layer, so only the mean of many is a prediction. A state's shares are as our DFT code divides it among the atoms, and another division would give other shares.", "caution": "Some of these results are doubtful; see the notes after them.", "zero_of_the_shifts": "The blank only adds HfO₂ to HfO₂, which should shift nothing, yet its vacuum step lies 0.41 ± 0.05 V from that of the stack with no layer, for an unknown cause. So the zero of these shifts is unsure by about that much, and those from the blank were mostly more negative than the measured ones.", "threshold_shift_of_all_cells_V": {"mean": -0.715, "standard_error": 0.075, "cells": 128, "mean_from_the_stack_with_no_layer": -0.305}, "r2SCAN": {"vacuum_step_hafnia_less_silica_eV": -2.082, "slab_gap_eV": 4.015, "highest_filled_state_shares": {"Si": 0.03, "O": 0.95, "Hf": 0.0, "Ho": 0.02}, "lowest_empty_state_shares": {"Si": 0.0, "O": 0.39, "Hf": 0.61, "Ho": 0.0}, "threshold_shift_V": -0.48, "largest_force_left_eV_per_angstrom": 0.333, "dopants": {"Ho": {"effective_coordination_number": 5.32, "oxygen_bond_angstrom": 2.242, "share_of_its_oxygens_on_Si": 0.51, "share_of_its_oxygens_on_Hf": 0.51}}, "Si_O_Si_bridges": 37, "oxygens_on_one_Si": 22, "O_O_bonds": 0}, "structure_from_the_learned_potentials": {"cell_angstrom": [10.5, 10.5, 30.0], "elements": "Si O O O O O Si Si Si O O Si O O O O Si O Si O O Si Si O O O Si O O Si O O Si Si O Si O Si O O Si Si Si O O O O O Si O O O O O O O O O Si O O O Si O Si O Si O O O Si O Hf Hf Hf O O O O O O O O O O O O Hf Hf Hf O O Hf Hf Hf O Hf Hf O Hf Hf O O O O O Hf O O O Hf Hf O Hf O O O Hf O Hf O O O O O O O O Hf O O O O O O Hf Hf Hf O Hf O O O O Ho O O O O Ho O Ho Ho O Ho Ho O O Ho O Ho O Ho O O Ho O O Ho Ho O O O O", "tags": "111000101110100101011000000101000111100011001001010100101011011010010101222211222112211111121122212121211122111121112212211112222212212122211122111111111111111111111111111111", "positions_angstrom": [[0.601, 7.893, 11.062], [8.954, 5.222, 9.72], [4.554, 9.819, 9.933], [1.648, 9.165, 5.486], [3.771, 7.743, 5.108], [7.476, 1.032, 5.749], [2.712, 4.649, 13.622], [8.667, 5.42, 8.162], [7.811, 8.827, 17.763], [9.613, 1.4, 16.226], [8.283, 3.416, 11.477], [5.131, 8.196, 5.895], [9.958, 3.904, 15.221], [7.151, 5.95, 8.042], [3.136, 3.356, 7.052], [7.002, 7.529, 11.744], [9.757, 3.975, 6.14], [0.644, 7.907, 12.661], [4.71, 3.02, 7.024], [3.929, 1.886, 10.838], [2.078, 4.336, 9.223], [0.182, 9.459, 6.102], [2.316, 7.725, 5.804], [6.136, 0.165, 7.771], [9.752, 8.157, 5.765], [8.655, 4.036, 7.328], [6.038, 0.501, 6.212], [9.323, 1.63, 13.694], [9.465, 2.635, 5.335], [1.611, 4.87, 10.681], [4.958, 1.707, 6.086], [1.26, 6.576, 5.385], [10.224, 6.617, 5.95], [3.414, 8.811, 10.646], [2.512, 3.052, 14.052], [5.245, 2.47, 10.148], [5.093, 2.447, 15.174], [5.891, 5.716, 7.054], [1.317, 1.88, 8.353], [0.708, 3.971, 6.857], [6.027, 10.297, 9.36], [9.386, 4.519, 11.114], [0.189, 0.71, 8.512], [9.818, 6.382, 7.521], [8.085, 9.82, 12.261], [0.458, 9.828, 7.678], [9.933, 0.17, 5.386], [6.415, 1.215, 10.198], [9.016, 1.282, 6.103], [0.36, 3.884, 11.071], [6.062, 6.858, 5.879], [10.198, 0.646, 10.043], [9.345, 1.273, 7.723], [4.539, 5.926, 7.945], [3.706, 7.436, 9.806], [2.402, 7.455, 7.415], [9.531, 8.2, 10.623], [9.585, 5.311, 5.212], [9.156, 2.499, 15.088], [2.646, 4.69, 11.94], [4.741, 8.423, 7.466], [3.74, 8.651, 12.203], [6.386, 1.54, 15.642], [5.104, 2.772, 8.568], [8.016, 8.635, 11.11], [5.697, 9.625, 5.389], [1.774, 3.389, 7.922], [1.057, 6.386, 10.544], [5.662, 4.224, 6.454], [5.693, 3.644, 11.208], [3.788, 7.325, 8.222], [7.233, 9.296, 9.799], [4.41, 4.552, 24.452], [7.91, 9.804, 24.47], [6.16, 1.887, 23.355], [7.91, 0.772, 23.078], [2.747, 9.812, 20.119], [10.391, 7.978, 15.131], [6.162, 8.51, 24.839], [4.411, 3.299, 22.867], [7.914, 8.553, 22.885], [4.352, 4.844, 13.828], [6.507, 8.551, 16.968], [6.158, 5.699, 24.885], [6.157, 0.453, 24.891], [5.816, 5.825, 17.26], [6.159, 2.468, 21.055], [2.9, 6.034, 19.437], [4.407, 8.726, 20.781], [6.191, 6.247, 19.106], [2.737, 7.402, 21.243], [4.41, 0.771, 23.07], [9.711, 5.961, 19.45], [0.838, 3.231, 20.692], [4.41, 9.806, 24.467], [0.91, 0.773, 23.071], [0.91, 4.553, 24.457], [8.14, 3.402, 20.786], [4.413, 8.551, 22.884], [2.857, 1.116, 15.258], [7.909, 4.551, 24.456], [0.968, 1.809, 19.224], [2.66, 0.456, 24.888], [7.534, 2.784, 15.411], [5.799, 10.127, 20.487], [2.488, 4.519, 20.671], [2.662, 7.142, 23.364], [9.657, 3.26, 24.83], [9.961, 9.878, 20.325], [8.064, 7.572, 18.855], [4.174, 3.23, 20.746], [0.985, 8.705, 20.695], [9.663, 8.512, 24.841], [6.259, 1.171, 19.191], [8.008, 2.186, 19.193], [3.595, 10.486, 16.818], [7.911, 6.027, 23.072], [9.66, 1.89, 23.359], [4.383, 7.559, 19.055], [9.662, 7.143, 23.365], [2.662, 5.7, 24.885], [1.05, 9.896, 17.979], [4.276, 1.872, 19.2], [1.045, 7.268, 19.206], [2.598, 2.099, 21.309], [2.662, 3.26, 24.823], [0.906, 3.3, 22.873], [9.661, 0.455, 24.892], [2.66, 1.889, 23.354], [7.91, 3.3, 22.87], [4.818, 5.0, 19.879], [9.66, 5.7, 24.885], [0.912, 6.024, 23.071], [9.735, 7.356, 21.127], [0.911, 8.55, 22.883], [2.521, 0.772, 18.45], [0.91, 9.806, 24.466], [6.161, 7.142, 23.364], [6.159, 3.258, 24.824], [0.533, 8.015, 17.102], [9.642, 2.103, 21.274], [6.797, 0.258, 14.762], [4.412, 6.025, 23.066], [2.66, 8.512, 24.837], [9.708, 0.709, 18.471], [1.684, 5.669, 14.321], [1.765, 8.946, 10.476], [2.146, 2.171, 16.862], [4.074, 0.556, 13.696], [1.128, 4.208, 16.911], [6.135, 7.434, 21.088], [9.689, 10.126, 14.798], [9.741, 5.999, 14.319], [0.391, 4.357, 18.949], [4.328, 2.542, 12.811], [5.539, 9.404, 13.388], [7.382, 5.52, 14.246], [7.686, 10.1, 18.81], [8.748, 1.288, 11.439], [1.416, 10.349, 14.726], [7.986, 8.911, 20.751], [2.771, 5.301, 17.685], [4.372, 8.358, 16.805], [9.181, 5.649, 12.247], [9.759, 4.64, 21.056], [5.894, 4.637, 15.498], [7.774, 5.059, 19.553], [9.18, 9.238, 16.992], [2.234, 8.177, 14.124], [6.872, 5.395, 12.173], [4.481, 8.189, 14.707], [2.297, 7.801, 16.353], [10.127, 6.197, 17.303], [6.255, 1.268, 17.219]]}, "structure_after_r2SCAN": {"cell_angstrom": [10.5, 10.5, 30.0], "elements": "Si O O O O O Si Si Si O O Si O O O O Si O Si O O Si Si O O O Si O O Si O O Si Si O Si O Si O O Si Si Si O O O O O Si O O O O O O O O O Si O O O Si O Si O Si O O O Si O Hf Hf Hf O O O O O O O O O O O O Hf Hf Hf O O Hf Hf Hf O Hf Hf O Hf Hf O O O O O Hf O O O Hf Hf O Hf O O O Hf O Hf O O O O O O O O Hf O O O O O O Hf Hf Hf O Hf O O O O Ho O O O O Ho O Ho Ho O Ho Ho O O Ho O Ho O Ho O O Ho O O Ho Ho O O O O", "tags": "111000101110100101011000000101000111100011001001010100101011011010010101222211222112211111121122212121211122111121112212211112222212212122211122111111111111111111111111111111", "positions_angstrom": [[0.518, 8.041, 10.834], [8.938, 5.266, 9.728], [4.496, 9.817, 9.854], [1.648, 9.165, 5.486], [3.771, 7.743, 5.108], [7.476, 1.032, 5.749], [2.564, 4.533, 13.493], [8.667, 5.42, 8.162], [7.634, 8.568, 17.15], [9.65, 0.961, 15.783], [8.247, 3.359, 11.314], [5.131, 8.196, 5.895], [9.984, 3.538, 14.994], [7.151, 5.95, 8.042], [3.136, 3.356, 7.052], [6.984, 7.424, 11.592], [9.757, 3.975, 6.14], [0.476, 8.505, 12.361], [4.71, 3.02, 7.024], [3.834, 1.821, 10.716], [2.04, 4.428, 9.157], [0.182, 9.459, 6.102], [2.316, 7.725, 5.804], [6.136, 0.165, 7.771], [9.752, 8.157, 5.765], [8.655, 4.036, 7.328], [6.038, 0.501, 6.212], [9.383, 1.429, 13.296], [9.465, 2.635, 5.335], [1.577, 4.92, 10.627], [4.958, 1.707, 6.086], [1.26, 6.576, 5.385], [10.224, 6.617, 5.95], [3.292, 8.845, 10.482], [2.346, 2.96, 13.951], [5.178, 2.428, 10.131], [5.173, 2.39, 14.729], [5.891, 5.716, 7.054], [1.317, 1.88, 8.353], [0.708, 3.971, 6.857], [5.976, 10.282, 9.329], [9.37, 4.477, 11.08], [0.189, 0.71, 8.512], [9.818, 6.382, 7.521], [8.282, 9.628, 12.114], [0.458, 9.828, 7.678], [9.933, 0.17, 5.386], [6.352, 1.175, 10.202], [9.016, 1.282, 6.103], [0.351, 3.901, 10.98], [6.062, 6.858, 5.879], [10.188, 0.597, 10.029], [9.345, 1.273, 7.723], [4.539, 5.926, 7.945], [3.703, 7.419, 9.798], [2.402, 7.455, 7.415], [9.458, 8.052, 10.301], [9.585, 5.311, 5.212], [9.202, 2.132, 14.763], [2.635, 4.623, 11.83], [4.741, 8.423, 7.466], [3.477, 8.681, 12.043], [6.391, 1.378, 15.143], [5.104, 2.772, 8.568], [8.02, 8.506, 10.956], [5.697, 9.625, 5.389], [1.774, 3.389, 7.922], [1.091, 6.472, 10.69], [5.662, 4.224, 6.454], [5.6, 3.566, 11.229], [3.788, 7.325, 8.222], [7.182, 9.295, 9.764], [4.249, 4.205, 23.858], [7.749, 9.457, 23.876], [5.998, 1.54, 22.761], [7.749, 0.425, 22.484], [2.597, 9.549, 19.79], [10.291, 7.638, 14.673], [6.0, 8.163, 24.245], [4.25, 2.952, 22.273], [7.752, 8.207, 22.291], [4.158, 4.78, 13.789], [6.376, 8.494, 16.232], [5.996, 5.352, 24.291], [5.995, 0.106, 24.297], [5.634, 5.908, 16.818], [6.04, 2.083, 20.501], [2.584, 5.615, 18.871], [4.2, 8.375, 20.237], [6.006, 5.935, 18.73], [2.512, 7.048, 20.661], [4.249, 0.424, 22.476], [9.561, 5.672, 18.857], [0.731, 2.958, 20.117], [4.248, 9.459, 23.873], [0.748, 0.426, 22.477], [0.748, 4.206, 23.863], [7.985, 3.047, 20.188], [4.251, 8.204, 22.29], [2.775, 0.619, 15.07], [7.747, 4.204, 23.862], [0.743, 1.614, 18.615], [2.498, 0.109, 24.294], [7.62, 2.507, 15.087], [5.635, 9.723, 19.869], [2.433, 4.175, 20.26], [2.5, 6.795, 22.77], [9.495, 2.913, 24.236], [9.71, 9.591, 19.9], [7.786, 7.306, 18.261], [4.063, 2.883, 20.198], [0.797, 8.453, 20.056], [9.502, 8.165, 24.247], [6.123, 0.824, 18.618], [7.87, 1.868, 18.597], [3.444, 10.043, 16.638], [7.749, 5.68, 22.478], [9.498, 1.543, 22.765], [4.14, 7.19, 18.604], [9.5, 6.796, 22.771], [2.5, 5.353, 24.291], [0.881, 9.511, 17.826], [4.162, 1.524, 18.68], [0.852, 6.972, 18.621], [2.434, 1.719, 20.673], [2.5, 2.913, 24.229], [0.744, 2.953, 22.279], [9.5, 0.108, 24.298], [2.499, 1.542, 22.76], [7.748, 2.953, 22.276], [4.683, 4.576, 19.281], [9.498, 5.353, 24.291], [0.75, 5.678, 22.477], [9.533, 7.012, 20.496], [0.749, 8.203, 22.289], [2.389, 0.469, 18.183], [0.749, 9.46, 23.872], [5.999, 6.795, 22.77], [5.997, 2.911, 24.23], [0.378, 7.782, 16.643], [9.504, 1.804, 20.696], [6.704, 0.163, 14.157], [4.25, 5.678, 22.472], [2.499, 8.165, 24.243], [9.548, 0.368, 17.939], [1.464, 5.501, 14.136], [1.696, 8.971, 10.1], [2.179, 1.836, 16.541], [3.998, 0.407, 13.514], [1.3, 3.796, 16.345], [5.981, 7.061, 20.554], [9.729, 9.712, 13.993], [9.439, 5.631, 14.476], [0.691, 4.366, 18.447], [4.128, 2.437, 12.719], [5.362, 9.208, 13.144], [7.208, 5.345, 14.098], [7.538, 9.808, 18.243], [8.607, 1.2, 11.259], [1.369, 9.924, 14.509], [7.796, 8.594, 20.162], [2.898, 4.994, 17.061], [4.302, 7.818, 16.405], [9.143, 5.522, 12.286], [9.63, 4.281, 20.346], [5.694, 4.475, 15.26], [7.615, 4.736, 18.979], [9.069, 8.939, 16.493], [2.068, 7.838, 13.78], [6.875, 5.27, 12.014], [4.297, 7.89, 14.313], [2.166, 7.579, 15.982], [9.864, 5.935, 16.738], [6.088, 0.983, 16.672]]}, "notes_on_the_results": {"known_limit": "Where our DFT code holds a lanthanide's 4f shell in the core, it uses pslibrary's PAW files with an added f projector. That projector was set by agreement with VASP, so a repeat in VASP isn't wholly independent. "}, "run_times": ["melt and quench of 2 cells with the learned potential PET-MAD, 64 runs (174 atoms): 2,765 to 5,926 s each on 4 vCPUs (AMD EPYC, Intel Xeon).", "r²SCAN relaxation in our DFT code, 128 runs (174 atoms): 174 to 1,104 s each on 16 vCPUs (AMD EPYC, Intel Xeon).", "HSE06 single point in our DFT code, 4 runs (174 atoms): 585 to 1,023 s each on 16 vCPUs (AMD EPYC, Intel Xeon)."]}